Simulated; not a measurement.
{"formula": "Cu2HgGeS4", "space_group": "Pmn2_1", "property": "point defect", "of": {"defect": "Sb on Ge's site"}, "method": {"name": "HSE06 supercell at one k-point, with the atoms held where r²SCAN left them after a search in PBEsol, and corrected for its size", "program": "VASP 6.6.1, with our DFT code for the band gap and the permittivities, and pydefect 0.10.1 for the correction", "known_error": "Twenty donors' levels were 0.13 eV from measured ones on average, but the eight deeper than 0.1 eV were 0.3 off and the worst 1.2."}, "notes": ["Only the nearest neighbours are listed, so longer bonds may be left out.", "The remaining notes are on the crystal's structure and ground state.", "r²SCAN puts Cu's and Ag's filled d levels too high, so such a compound's gap is typically 0.6 to 1.1 eV too narrow, and can close."], "caution": "Some of these results are doubtful; see the notes after them.", "values": {"host_band_gap_eV": 1.19, "stable_charges": [1, 0], "transition_levels": [{"charges": "+1/0", "above_valence_band_eV": 0.97, "below_conduction_band_eV": 0.21}]}, "structure": {"cell": {"a": 7.704, "b": 6.544, "c": 6.316}, "sites": [["Cu", "4b", 0.2495, 0.1698, 0], ["Hg", "2a", 0, 0.3448, 0.4947], ["Ge", "2a", 0, 0.6776, 0.0033], ["S", "2a", 0, 0.3432, 0.091], ["S", "2a", 0, 0.7088, 0.6479], ["S", "4b", 0.2297, 0.8446, 0.1382]], "relaxed_in": "r²SCAN", "starting_structure": "a calculated one from the Materials Project"}, "ground_state": {"method": "r²SCAN", "program": "our DFT code", "energy_above_hull_meV_per_atom": 1, "magnetic_order": "none"}, "notes_on_the_results": {"notes": ["Charges from +1 to −1 were calculated, in a supercell of 64 atoms whose images lie 11.9 Å apart. There, at one mean-value k-point, away from Γ, VASP relaxed eleven defect structures with PBEsol, and then, with r²SCAN, the best at each charge that the defect held. A relaxation stops, often at its first step in the second functional, once it is predicted to gain under 4 meV more in the first or 8 meV in the second, and that gain is counted. One that runs out of steps may have up to 50 meV left. The size correction (after Kumagai and Oba) uses a static permittivity of 11.6 to 15.2 by axis, from our DFT code's perturbation theory with r²SCAN. That functional gives this crystal a direct gap of only 0.36 eV, so the permittivity is a rough one, from a coarse k-mesh that avoids the points of high symmetry.", "VASP then ran HSE06 on three of the defect's structures and on the perfect cell, with the atoms held. Those are the states that were stable in r²SCAN or might become so, and the hybrid hasn't tested any other charge. The valence-band top is the perfect cell's highest level, moved by r²SCAN's step from its k-point to the true top, and the gap of 1.2 eV is HSE06's by our DFT code. These values leave out spin–orbit coupling, which narrows the ground state's gap by 0.02 eV.", "As the Fermi level rises through the gap, the defect's charge goes from +1 to 0. (+1/0) lies 0.97 eV above the valence-band top and 0.21 eV below the conduction-band bottom. No negative state was found to be stable in the gap (though the crossing (0/−1) lies only 0.01 eV inside the conduction band).", "Counting from the valence-band top, the study from r²SCAN's energies, in the same gap, has (+1/0) at 0.89 eV.", "At a charge of +1, it has 4 S at 2.42 Å, where Ge had 4 S at 2.25 Å. At a charge of 0, with one unpaired electron and 77% of the atoms' spin on four S and one Sb, it has 4 S at 2.51 to 2.56 Å, where Ge had 4 S at 2.25 Å.", "Another form of this crystal is 2 meV per atom lower, so this one may be unstable to a distortion that this supercell can't hold."]}, "run_times": {"this_property": ["Our DFT code, r²SCAN single point (16 atoms, 36 k-points): 14 s on 4 vCPUs (AMD EPYC).", "Our DFT code, HSE06 single point with band energies (16 atoms, 54 k-points, bands at 1 k-point): 3.7 min on 16 vCPUs (AMD EPYC).", "Our DFT code, r²SCAN single point with band energies (16 atoms, 64 k-points, bands at 4 k-points): 24 s on 4 vCPUs (AMD EPYC).", "Our DFT code, r²SCAN DFPT permittivity and Born charges with their ground state (16 atoms, 36 k-points): 5.1 min on 16 vCPUs (AMD EPYC).", "Our DFT code, r²SCAN DFPT Γ-point phonons with their ground state (16 atoms, 36 k-points): 39 min on 16 vCPUs (AMD EPYC).", "pydefect, finite-size charge corrections, 19 runs: 2 to 3 s each on 4 vCPUs, summing to 41 s.", "Its runs, timed or not, include those on the perfect crystal, and the semilocal search for the defect's structures."]}}